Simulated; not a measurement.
{"formula": "Sr4InS5", "space_group": "I4", "property": "plasma frequency and Fermi velocity", "method": {"name": "r²SCAN+rVV10", "program": "The DFT code and BoltzTraP2 26.3.1", "known_error": "In our tests on 28 metals, its plasma frequencies missed the measured ones by 13% in the median and were mostly too high, most of all in the magnets Fe and FeSn, at 1.7 and 2.6 times the measured."}, "notes": ["BoltzTraP2 interpolated the bands from 352 irreducible k-points. The sums over the Fermi surface are at 300 K, without spin–orbit coupling. The plasma frequency is Drude's, unscreened. All electrons are taken to have one mean free path λ, which isn't calculated. Correlations that make electrons heavier are left out."], "caution": "Some of these results are doubtful; see the notes after them.", "values": {"plasma_frequency_eV": 1.53, "rms_fermi_velocity_1e5_m_per_s": 4.04, "resistivity_times_mean_free_path_1e-16_ohm_m2": 85.8, "lowest_plasma_frequency_eV": 0.23, "highest_plasma_frequency_eV": 2.62, "resistivity_times_mean_free_path_along_best_axis_1e-16_ohm_m2": 29.0, "resistivity_times_mean_free_path_along_worst_axis_1e-16_ohm_m2": null}, "structure": {"cell": {"a": 9.449, "c": 5.918}, "sites": [["Sr", "8c", 0.1009, 0.2991, 0], ["In", "2a", 0, 0, 0.4922], ["S", "2a", 0, 0, 0.0164], ["S", "8c", 0.0983, 0.297, 0.5002]], "relaxed_in": "r²SCAN+rVV10", "starting_structure": "a calculated one from the Alexandria database"}, "ground_state": {"method": "r²SCAN+rVV10", "program": "dft", "energy_above_hull_meV_per_atom": 76, "magnetic_order": "none"}, "notes_on_the_results": {"notes": ["The plasma frequency is 0.23 eV in the ab plane and 2.62 along c, with a root mean square of 1.53. On their own k-mesh, these sums have 0.14 states per eV and atom at the Fermi level.", "The resistivity times λ is 3900 × 10⁻¹⁶ Ω m² in the ab plane and 29.0 along c, with a harmonic mean of 85.8. A product of over 999 isn't given as a value, since it is only rough, and the k-mesh's noise can make it far too low.", "Its free electrons move almost only along one direction. Such a metal often opens a gap by a Peierls distortion, which needs a larger cell or less symmetry than the relaxation allows."]}, "run_times": {"this_property": ["r²SCAN+rVV10 single point with band energies, 5 runs (10 atoms, 180 k-points): from 8 s (bands at 50 k-points) to 22 s (bands at 320 k-points) on 16 vCPUs (AMD EPYC), summing to 76 s.", "BoltzTraP2, band interpolation and Boltzmann transport, 3 runs (10 atoms, 1 band): from 2 s (50 irreducible k-points) to 3 s (352 irreducible k-points) on 4 vCPUs (AMD EPYC), summing to 7 s.", "Together these used 21 vCPU-minutes."]}}